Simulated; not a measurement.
{"formula": "Tl2Hg3S4", "space_group": "C2/c", "property": "phonon spectrum", "method": {"name": "harmonic phonons by finite displacements in r²SCAN+rVV10", "program": "The DFT code for the forces and phonopy 4.13 for the interpolation, with our own scripts for the force constants and sums", "known_error": "In our tests of r²SCAN on insulators without moments, the highest optical frequency at Γ, without any longitudinal shift, was typically 1.3% from the measured one (91 crystals) and the entropy at 298 K 1.2% (62), with nine in ten within about 6 and 4%, but one soft polar mode was 30% too low."}, "notes": ["The force constants are from frozen waves at 6 distinct wavevectors, on a superlattice that is at least 13 Å across.", "The LO–TO splitting is from Born charges and ε∞ found by perturbation theory with r²SCAN.", "The sums over the modes are given whether or not the crystal survives to each temperature, and leave out anharmonicity and thermal expansion.", "An instability between the calculated wavevectors could be missed, as could a weak one to a uniform strain.", "The Debye temperature is that of a Debye spectrum with the same mean frequency, and can lie far from the usual one, which rests on the sound waves.", "The dispersion's lines are in the reciprocal axes of the conventional cell, and run from Γ up to the wave that doubles the primitive cell. A point with * is interpolated, which is least sure for the lowest branches, and can make a real mode imaginary. At ζ = 0 the longitudinal modes have their shift for that direction.", "Wavevectors q are in the reciprocal axes of the conventional cell.", "The vibrations are calculated without spin–orbit coupling, which can shift them with such heavy atoms.", "The remaining notes are on the crystal's structure and ground state.", "The gap in r²SCAN+rVV10 is typically 20 to 30% too narrow, by our tests."], "values": {"has_imaginary_modes": false, "highest_frequency_cm-1": 352, "optical_frequencies_at_gamma_cm-1": [20, 31, 32, 32, 33, 38, 39, 39, 40, 41, 44, 44, 47, 49, 50, 50, 52, 52, 58, 58, 60, 62, 64, 66, 68, 77, 78, 112, 120, 130, 135, 138, 152, 155, 170, 193, 202, 208, 220, 225, 227, 234, 239, 301, 303, 306, 311, 332, 340, 343, 352], "frequencies_at_zone_boundary_cm-1": {"q = (0, 0, 1/2)": [14, 14, 21, 21, 26, 26, 32, 32, 37, 37, 39, 39, 43, 43, 45, 45, 50, 50, 52, 52, 53, 53, 59, 59, 65, 65, 69, 69, 77, 77, 120, 120, 132, 132, 153, 153, 168, 168, 203, 203, 223, 223, 226, 226, 236, 236, 302, 302, 309, 309, 336, 336, 350, 350], "q = (1/2, 1/2, 0)": [22, 24, 26, 28, 30, 30, 33, 37, 37, 38, 39, 41, 42, 42, 43, 45, 46, 47, 49, 54, 58, 59, 60, 60, 65, 67, 69, 71, 73, 78, 115, 124, 138, 142, 150, 151, 158, 166, 189, 203, 210, 218, 221, 229, 241, 242, 306, 308, 309, 311, 336, 340, 346, 348], "q = (1, 0, 0)": [22, 22, 27, 28, 29, 30, 32, 33, 34, 35, 37, 37, 39, 41, 46, 47, 47, 50, 54, 55, 57, 58, 59, 60, 60, 66, 69, 72, 82, 85, 133, 135, 141, 144, 144, 165, 167, 180, 204, 207, 212, 215, 220, 224, 238, 244, 292, 295, 315, 318, 339, 340, 343, 347], "q = (1/2, 1/2, 1/2)": [24, 25, 27, 28, 29, 30, 31, 34, 34, 39, 40, 41, 42, 42, 45, 46, 47, 47, 52, 53, 56, 59, 59, 62, 66, 66, 69, 70, 75, 77, 116, 124, 140, 142, 151, 153, 156, 163, 192, 194, 212, 220, 225, 227, 240, 242, 306, 309, 309, 311, 336, 341, 344, 349], "q = (1, 0, 1/2)": [24, 24, 26, 26, 29, 29, 33, 33, 35, 35, 37, 37, 39, 39, 46, 46, 50, 50, 54, 54, 56, 56, 60, 60, 67, 67, 69, 69, 84, 84, 140, 140, 142, 142, 156, 156, 170, 170, 207, 207, 210, 210, 223, 223, 241, 241, 294, 294, 316, 316, 339, 339, 344, 344]}, "dispersion_cm-1": {"(ζ, 0, 0)": {"ζ = 0": [0, 0, 0, 20, 31, 32, 32, 33, 39, 39, 39, 40, 41, 44, 44, 47, 49, 50, 50, 52, 52, 58, 60, 60, 62, 64, 68, 69, 77, 78, 120, 124, 130, 135, 142, 152, 155, 170, 195, 208, 220, 224, 225, 227, 234, 239, 301, 303, 307, 311, 332, 340, 350, 352], "ζ = 1/2*": [17, 20, 23, 24, 27, 30, 32, 32, 35, 36, 37, 39, 40, 41, 44, 47, 49, 50, 52, 52, 55, 57, 60, 61, 64, 67, 67, 67, 81, 82, 129, 132, 135, 143, 144, 155, 155, 181, 200, 205, 216, 217, 223, 225, 236, 243, 296, 297, 312, 317, 337, 337, 347, 349], "ζ = 1": [22, 22, 27, 28, 29, 30, 32, 33, 34, 35, 37, 37, 39, 41, 46, 47, 47, 50, 54, 55, 57, 58, 59, 60, 60, 66, 69, 72, 82, 85, 133, 135, 141, 144, 144, 165, 167, 180, 204, 207, 212, 215, 220, 224, 238, 244, 292, 295, 315, 318, 339, 340, 343, 347]}, "(0, ζ, 0)": {"ζ = 0": [0, 0, 0, 20, 31, 32, 32, 33, 38, 39, 40, 41, 42, 44, 44, 49, 49, 50, 50, 52, 52, 58, 58, 60, 62, 64, 66, 68, 77, 80, 112, 129, 130, 135, 138, 152, 163, 170, 193, 202, 208, 220, 227, 234, 239, 245, 301, 303, 306, 311, 340, 343, 350, 352], "ζ = 1/2*": [20, 23, 24, 28, 32, 33, 34, 35, 36, 37, 39, 39, 42, 42, 43, 45, 47, 48, 51, 53, 56, 59, 61, 62, 65, 67, 69, 71, 73, 77, 124, 132, 135, 140, 140, 149, 157, 170, 187, 204, 214, 217, 218, 227, 239, 244, 305, 307, 309, 312, 337, 341, 344, 349], "ζ = 1": [22, 22, 27, 28, 29, 30, 32, 33, 34, 35, 37, 37, 39, 41, 46, 47, 47, 50, 54, 55, 57, 58, 59, 60, 60, 66, 69, 72, 82, 85, 133, 135, 141, 144, 144, 165, 167, 180, 204, 207, 212, 215, 220, 224, 238, 244, 292, 295, 315, 318, 339, 340, 343, 347]}, "(0, 0, ζ)": {"ζ = 0": [0, 0, 0, 20, 31, 32, 32, 33, 38, 39, 39, 40, 41, 44, 44, 47, 49, 50, 50, 52, 52, 58, 58, 60, 62, 64, 68, 68, 77, 78, 119, 120, 130, 135, 152, 155, 166, 170, 199, 208, 220, 225, 225, 227, 234, 239, 301, 303, 307, 311, 332, 340, 347, 352], "ζ = 1/4*": [8, 10, 14, 19, 28, 31, 34, 34, 35, 37, 40, 41, 41, 44, 45, 47, 50, 50, 51, 51, 53, 55, 59, 59, 63, 65, 68, 69, 77, 78, 119, 120, 130, 134, 153, 154, 167, 170, 200, 206, 221, 225, 225, 227, 235, 238, 301, 303, 307, 310, 333, 338, 348, 351], "ζ = 1/2": [14, 14, 21, 21, 26, 26, 32, 32, 37, 37, 39, 39, 43, 43, 45, 45, 50, 50, 52, 52, 53, 53, 59, 59, 65, 65, 69, 69, 77, 77, 120, 120, 132, 132, 153, 153, 168, 168, 203, 203, 223, 223, 226, 226, 236, 236, 302, 302, 309, 309, 336, 336, 350, 350]}}, "density_of_states": {"bin_width_cm-1": 20, "percent_of_modes": [2, 20, 21, 12, 1, 1, 5, 6, 3, 2, 6, 5, 2, 0, 1, 6, 2, 5]}, "mean_frequency_cm-1": 128, "mean_frequency_by_element_cm-1": {"Tl": 47, "Hg": 66, "S": 215}, "debye_temperature_of_the_mean_frequency_K": 246, "widest_gap_cm-1": 47, "branch_groups": [{"branches": 30, "range_cm-1": [0, 85], "kinetic_energy_percent": {"Hg": 55, "Tl": 39}}, {"branches": 16, "range_cm-1": [112, 245], "kinetic_energy_percent": {"S": 94}}, {"branches": 4, "range_cm-1": [292, 318], "kinetic_energy_percent": {"S": 99}}, {"branches": 4, "range_cm-1": [332, 352], "kinetic_energy_percent": {"S": 80, "Hg": 20}}], "zero_point_energy_meV_per_atom": 23.8, "vibrational_free_energy_meV_per_atom": {"50 K": 21, "100 K": 12, "200 K": -20, "298 K": -63, "600 K": -239, "1000 K": -531}, "vibrational_entropy_J_per_K_mol_atoms": {"50 K": 12.2, "100 K": 23.1, "200 K": 37.4, "298 K": 46.7, "600 K": 63.6, "1000 K": 76.3}, "isochoric_heat_capacity_J_per_K_mol_atoms": {"50 K": 13.2, "100 K": 18.4, "200 K": 22.5, "298 K": 23.7, "600 K": 24.6, "1000 K": 24.8}, "isochoric_specific_heat_at_298_K_J_per_g_K": 0.188, "mean_on_site_force_constant_N_per_m": {"Tl": 34, "Hg": 106, "S": 101}, "rms_displacement_along_one_axis_at_298_K_Å": {"Tl": 0.166, "Hg": 0.153, "S": 0.136}, "rms_displacement_along_one_axis_at_0_K_Å": {"Tl": 0.046, "Hg": 0.044, "S": 0.058}, "rms_displacement_by_axis_at_298_K_Å": {"Tl": {"a": 0.172, "b": 0.171, "c": 0.165}, "Hg": {"a": 0.168, "b": 0.126, "c": 0.161}, "S": {"a": 0.142, "b": 0.124, "c": 0.144}}}, "structure": {"cell": {"a": 11.538, "b": 6.734, "c": 12.999, "beta": 114.91}, "sites": [["Tl", "8f", 0.1744, 0.0786, 0.0499], ["Hg", "4e", 0, 0.125, 0.25], ["Hg", "8f", 0.059, 0.3869, 0.6527], ["S", "8f", 0.0888, 0.3516, 0.4265], ["S", "8f", 0.1804, 0.1117, 0.7556]], "relaxed_in": "r²SCAN+rVV10", "starting_structure": "a measured one from the Crystallography Open Database"}, "ground_state": {"method": "r²SCAN+rVV10", "program": "dft", "energy_above_hull_meV_per_atom": 0, "magnetic_order": "none"}, "notes_on_the_results": {"notes": ["The optical frequencies at Γ are without the shift of the longitudinal modes, which takes none above the highest.", "The zone's boundary is listed only where a wave doubles the cell. The softest mode there has 57% of its kinetic energy on Hg, 33% on Tl and 10% on S, and moves the atoms mostly along a. Hg moves furthest."]}, "run_times": {"this_property": ["r²SCAN+rVV10 single point, 125 runs: from 6 s (18 atoms, 72 k-points) to 1.7 min (36 atoms, 36 k-points) on 16 vCPUs, summing to 90 min.", "r²SCAN DFPT permittivity and Born charges with their ground state (18 atoms, 32 k-points, further k-points of its own for the field's response): 72 s on 16 vCPUs (AMD EPYC).", "phonopy, phonon spectrum and thermal properties from given force constants (18 atoms): 4 s on 4 vCPUs (AMD EPYC).", "phonopy, phonon density of states from given force constants (18 atoms): 2 s on 4 vCPUs (AMD EPYC).", "phonopy, phonon dispersion from given force constants (18 atoms): 1 s on 4 vCPUs (AMD EPYC).", "Together these used 24 vCPU-hours."]}}